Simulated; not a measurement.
{"formula": "La4Si3", "space_group": "I-43d", "property": "plasma frequency and Fermi velocity", "method": {"name": "r²SCAN", "program": "The DFT code and BoltzTraP2 26.3.1", "known_error": "In our tests on 28 metals, its plasma frequencies missed the measured ones by 13% in the median and were mostly too high, most of all in the magnets Fe and FeSn, at 1.7 and 2.6 times the measured."}, "notes": ["BoltzTraP2 interpolated the bands from 364 irreducible k-points. The sums over the Fermi surface are at 300 K, without spin–orbit coupling. The plasma frequency is Drude's, unscreened. All electrons are taken to have one mean free path λ, which isn't calculated. Correlations that make electrons heavier are left out."], "caution": "Some of these results are doubtful; see the notes after them.", "values": {"plasma_frequency_eV": 0.46, "rms_fermi_velocity_1e5_m_per_s": 3.33, "resistivity_times_mean_free_path_1e-16_ohm_m2": 834}, "structure": {"cell": {"a": 9.347}, "sites": [["La", "16c", 0.0665, 0.0665, 0.0665], ["Si", "12a", 0.375, 0, 0.25]], "relaxed_in": "r²SCAN", "starting_structure": "a calculated one, made by putting other elements into a structure from the Materials Project or the Crystallography Open Database and relaxing it with the learned potential PET-OMat"}, "ground_state": {"method": "r²SCAN", "program": "dft", "energy_above_hull_meV_per_atom": 0, "magnetic_order": "none"}, "notes_on_the_results": {"notes": ["On their own k-mesh, these sums have 0.022 states per eV and atom at the Fermi level.", "In this method it has few carriers, whose number rests on a slight overlap of the bands, so these figures are only rough.", "The remaining notes are on the crystal's structure and ground state.", "The ground state's bands, in r²SCAN, touch or overlap only slightly, and that functional can close a real gap."]}, "run_times": {"this_property": ["r²SCAN single point with band energies, 2 runs (14 atoms, 5×5×5 k-mesh): 27 s (bands at 16 k-points) and 36 s (bands at 29 k-points) on 4 vCPUs (AMD EPYC).", "r²SCAN single point with band energies, 7 runs (14 atoms, 5×5×5 k-mesh): from 20 s (bands at 70 k-points) to 54 s (bands at 364 k-points) on 16 vCPUs (AMD EPYC), summing to 4.7 min.", "BoltzTraP2, band interpolation and Boltzmann transport, 5 runs (14 atoms): from 3 s (9 bands, 16 irreducible k-points) to 9 s (8 bands, 364 irreducible k-points) on 4 vCPUs (AMD EPYC), summing to 23 s.", "Together these used 80 vCPU-minutes."]}}